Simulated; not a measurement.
{"formula": "La5InSe8", "space_group": "I-4", "property": "Pockels effect", "method": {"name": "r²SCAN perturbation theory for χ⁽²⁾, the Raman tensors and the Born charges, and r²SCAN+rVV10 finite displacements for the vibrations at Γ, in a clamped cell at 0 K and at low optical frequency", "program": "The DFT code, with our own scripts for combining those by Veithen, Gonze and Ghosez's formula", "known_error": "In our tests on three crystals whose gaps in r²SCAN are under 1.5 eV, CdSe's r was 0.9 times the measured one, GaAs's 1.4 times, and CuCl's had the wrong sign."}, "notes": ["r is in Voigt's notation, with x, y and z along a, b and c. Symmetry gives the entries that aren't listed, and all change sign in the inverted crystal.", "Each largest value is over all polarisations of the light and directions of the field. The field's sense, which isn't given, is the one that makes r positive, and its parts' signs follow that.", "A field E changes the refractive index n by −n³rE/2."], "caution": "The crystal's structure or ground state is in some doubt; see the notes after the results.", "values": {"largest_r_pm_per_V": 1.0, "largest_n3r_pm_per_V": 29.1, "largest_n3r_over_the_permittivity_along_the_field_pm_per_V": 1.22, "of_the_largest_r": {"light_polarised": "at θ = 58° from z and φ = 45° from x", "field": "at θ = 48° from z and φ = 3° from x", "electrons_part_pm_per_V": 0.86, "ions_part_pm_per_V": 0.15, "clamped_permittivity_along_the_field": 24.6, "vibrations_that_give_most": [{"frequency_cm-1": 88, "part_pm_per_V": -0.36, "kinetic_energy": "62% on Se and 30% on La"}, {"frequency_cm-1": 73, "part_pm_per_V": -0.24, "kinetic_energy": "44% on Se, 43% on La and 14% on In"}, {"frequency_cm-1": 64, "part_pm_per_V": 0.21, "kinetic_energy": "60% on In, 24% on La and 16% on Se"}]}, "of_the_largest_n3r_over_the_permittivity": {"light_polarised": "at θ = 72° from z and φ = 45° from x", "field": "at θ = 23° from z and φ = 3° from x", "refractive_index": 3.085, "r_pm_per_V": 0.96, "electrons_part_pm_per_V": 0.78, "ions_part_pm_per_V": 0.18, "clamped_permittivity_along_the_field": 23.1, "vibrations_that_give_most": [{"frequency_cm-1": 144, "part_pm_per_V": -0.3, "kinetic_energy": "62% on Se and 38% on La"}, {"frequency_cm-1": 148, "part_pm_per_V": 0.23, "kinetic_energy": "60% on Se and 39% on La"}]}, "r_pm_per_V": {"r63": -0.92, "r41": -0.62, "r51": -0.56, "r13": 0.0}, "electrons_parts_pm_per_V": {"r63": -0.73, "r41": -0.76, "r51": -0.29, "r13": -0.27}, "ions_parts_pm_per_V": {"r63": -0.19, "r41": 0.14, "r51": -0.28, "r13": 0.27}, "refractive_indices_for_light_polarised": {"across c": 3.091, "along c": 3.026}}, "structure": {"cell": {"a": 9.14, "c": 9.047}, "sites": [["La", "2a", 0, 0, 0], ["La", "8g", 0.1323, 0.248, 0.6203], ["In", "2c", 0, 0.5, 0.25], ["Se", "8g", 0.075, 0.3196, 0.9396], ["Se", "8g", 0.0769, 0.1666, 0.2998]], "relaxed_in": "r²SCAN+rVV10", "starting_structure": "a guess, made by putting other elements into another crystal's structure, and relaxing or resizing it with learned potentials"}, "ground_state": {"method": "r²SCAN+rVV10", "program": "dft", "energy_above_hull_meV_per_atom": 16, "magnetic_order": "none"}, "notes_on_the_results": {"notes": ["The electrons' response keeps r²SCAN's own gap, which is about 1.1 eV on its k-mesh, though a mesh can miss the band edges. The cell is clamped, as above its acoustic resonances, so the part that a piezoelectric strain adds is left out.", "The product n³r is largest for about the same light and field as r.", "The remaining notes are on the crystal's structure and ground state.", "At its size, the gap in r²SCAN+rVV10 is typically 20 to 40% too narrow, by our tests, and can be under half the real one."]}, "run_times": {"this_property": ["r²SCAN DFPT Raman tensors and χ⁽²⁾ with their ground state (14 atoms, 3×3×3 k-mesh, 5×5×5 k-mesh for the density and further k-points of its own for the field's response): 7.4 min on 16 vCPUs (Intel Xeon).", "r²SCAN+rVV10 finite-difference Γ-point phonons with their ground state (14 atoms, 4×4×4 k-mesh): 5.0 min on 16 vCPUs (Intel Xeon).", "r²SCAN DFPT permittivity and Born charges with their ground state (14 atoms, 4×4×4 k-mesh, further k-points of its own for the field's response): 71 s on 16 vCPUs (Intel Xeon).", "Together these used 3.6 vCPU-hours."]}}